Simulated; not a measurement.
{"formula": "CaCuAuSi2", "space_group": "I-4m2", "property": "Mössbauer parameters", "of": {"nucleus": "197Au"}, "method": {"name": "r²SCAN", "program": "dft", "known_error": "Those of linear gold(I) were 11 to 38% too small, and those of square-planar gold(III) up to 1.9 mm/s off, most of all where the measured one is near zero."}, "notes": ["Spin–orbit coupling is left out, which can move the gradients at and beside Au. In our tests it moved some heavy elements' by next to nothing, and Bi's in Bi₂Se₃ by over half.", "The line was fitted to shifts from −1.47 to +2.45 mm/s, so one outside that range may be further off."], "values": {"sites": {"Au": {"isomer_shift_mm_per_s": null, "quadrupole_splitting_mm_per_s": -0.48, "Vzz_1e21_V_per_m2": -4.51, "asymmetry": 0, "Vzz_axis": "along c"}}}, "structure": {"cell": {"a": 4.159, "c": 10.086}, "sites": [["Ca", "2a", 0, 0, 0], ["Cu", "2c", 0, 0.5, 0.25], ["Au", "2d", 0, 0.5, 0.75], ["Si", "4e", 0, 0, 0.3846]], "relaxed_in": "r²SCAN", "starting_structure": "a calculated one from the Open Quantum Materials Database"}, "ground_state": {"method": "r²SCAN", "program": "dft", "energy_above_hull_meV_per_atom": 1, "magnetic_order": "none"}, "notes_on_the_results": {"notes": ["The parameters are for atoms at rest. Velocities are for the γ ray of 77.3 keV. The splitting has the sign of eQVzz, for the ground level's tabulated quadrupole moment Q of +547 mb (Stone, IAEA, INDC(NDS)-0833, 2021).", "At Au the isomer shift comes out as +3.27 mm/s.", "By Löwdin's projections in the DFT code, Au's d orbitals hold 9.56 electrons, and dxy + dx²−y² − (dxz + dyz)/2 − dz² is +0.03, with z along the axis of Vzz. These counts move charge from anions to cations, so they compare only between sites with like neighbours, and to about 0.03 electron. A positive imbalance makes Vzz more positive, but uneven p orbitals, which aren't counted, often outweigh it.", "The isomer shift is against a source in Pt, from the density at the nucleus by a straight line that is fitted to the measured shifts of 12 sites. It misses those by nearly a fifth of their range, so the shift isn't given as a value."]}, "run_times": {"this_property": ["r²SCAN single point with electric field gradients (5 atoms, 4,608 k-points): 90 s on 4 vCPUs (Intel Xeon).", "r²SCAN single point with electric field gradients on a coarser k-mesh as a check (5 atoms, 2,025 k-points): 27 s on 4 vCPUs (Intel Xeon).", "r²SCAN single point (5 atoms, 972 k-points): 16 s on 4 vCPUs (AMD EPYC).", "Together these used 8.9 vCPU-minutes."]}}